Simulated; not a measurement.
{"formula": "CoNiPd2", "space_group": "P4/mmm", "property": "magnetic ground state among collinear orders", "method": {"name": "r²SCAN", "program": "dft", "known_error": "On metals of V to Ni other than oxides and halides in our tests, it told rightly whether a magnet has a net moment or is an antiferromagnet in 82 of 96, made strong magnets' net moments 14% too large on average, and gave moments to 13 of 22 that have no magnetic order. Its competing phases and elements may have used any of our builds. Put on one zero, their energies agreed within 0.13 meV per atom in nine of ten, but about one magnetic run in fifty ended in another state."}, "notes": ["The moments are spins alone, and a site's is that within a sphere whose radius is about 0.4 of its atom's shortest bond.", "Moments that are too large can reverse the polarisation's sign, as they do in iron.", "r²SCAN puts the magnetic metals Cr, Fe and Co too low in energy beside many of their compounds, so one that has been made can seem unstable, most of all where that element is among its competing phases.", "In our tests r²SCAN made most magnetic metals' net moments too large, a few by over half. A weak moment can be several times too large, and even a large one may not be real."], "caution": "Some of these results are doubtful; see the notes after them.", "values": {"magnetic_order": "ferromagnetic", "kind_of_order_is_decided_in_this_method": true, "net_moment_μB_per_formula_unit": 3.61, "magnetisation_T": 0.8, "site_moments_μB": {"Co": 2.26, "Ni": 0.92, "Pd": 0.31}, "spin_polarisation_at_fermi_level_percent": -75, "list_of_orders": [{"order": "parallel spins", "energy_meV_per_magnetic_atom": 0}, {"order": "spins opposed in 1/4 of the Co–Ni pairs at 2.78 Å, none of the Co–Co pairs at 3.41 Å and half at 3.93 Å", "energy_meV_per_magnetic_atom": 50}, {"order": "spins opposed in half of the Co–Ni pairs at 2.78 Å, all of the Co–Co pairs at 3.41 Å and all at 3.93 Å", "energy_meV_per_magnetic_atom": 65}, {"order": "spins opposed in all of the Co–Ni pairs at 2.78 Å, all of the Co–Co pairs at 3.41 Å and none at 3.93 Å", "energy_meV_per_magnetic_atom": 124}]}, "structure": {"cell": {"a": 3.932, "c": 3.403}, "sites": [["Co", "1a", 0, 0, 0], ["Ni", "1c", 0.5, 0.5, 0], ["Pd", "2e", 0, 0.5, 0.5]], "relaxed_in": "r²SCAN", "starting_structure": "a calculated one from the Alexandria database"}, "ground_state": {"method": "r²SCAN", "program": "dft", "energy_above_hull_meV_per_atom": 55}, "notes_on_the_results": {"notes": ["By their coarse meshes of k-points, the list's energies can be several meV off.", "The polarisation is averaged over about 0.1 eV, and is negative since it favours the minority spin.", "This is the lowest state found from 12 collinear starts. The list's distances and energies, per Co or Ni atom, are from rougher runs with fewer k-points, on the structure relaxed from parallel spins. With the two compared states relaxed and with the full k-points, the best other state of short period (spins opposed in half of the Co–Ni pairs at 2.78 Å, none of Co–Co at 3.41 Å and half at 3.93 Å) lies 71 meV per Co or Ni atom higher. An order that turns over less often, as with two layers up and two down, or unevenly, as with one spin in four, lies closer to parallel spins, at +50 meV per Co or Ni atom in the rougher runs, but isn't counted as the best other state. At least one more order whose period is longer than the shortest in its direction lies closer too, and isn't counted either. The list leaves out further states, from +73 up."]}}